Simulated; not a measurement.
{"formula": "Sr4AlRuO8", "space_group": "Cmmm", "property": "surface energy and band edges", "of": {"face": "(1 0 0)", "termination": "half a plane of O, with Sr4AlRuO4 at 1.37 Å beneath it as cut"}, "method": {"name": "r²SCAN on a slab, with HSE06 for the band edges that are marked so", "program": "dft"}, "notes": ["The cut leaves half of one plane on each side, and a face that ends in a whole plane can have very different values.", "The cut breaks 23.5 Sr–O (2.63 to 2.72 Å) and 5.9 Al–O (1.91 Å) bonds per nm², for the two new faces together.", "The slab is bare and stoichiometric. A learned potential (PET-OMat) chose its cut and starting positions, from which r²SCAN relaxed it, with its middle held.", "The remaining notes are on the crystal's structure and ground state.", "r²SCAN can choose the wrong magnetic order, or give one to a crystal that really has none."], "caution": "Some of these results are doubtful; see the notes after them.", "structure": {"cell": {"a": 5.434, "b": 12.527, "c": 5.431}, "sites": [["Sr", "4i", 0, 0.3528, 0], ["Sr", "4j", 0, 0.1435, 0.5], ["Al", "2a", 0, 0, 0], ["Ru", "2c", 0.5, 0, 0.5], ["O", "4i", 0, 0.1541, 0], ["O", "4j", 0, 0.3408, 0.5], ["O", "8o", 0.2486, 0, 0.249]], "relaxed_in": "r²SCAN", "starting_structure": "a calculated one, made by putting other elements into a structure from the Materials Project or the Crystallography Open Database and relaxing it with the learned potential PET-OMat", "slab": {"atoms": 168, "thickness_A": 16.3, "surface_cell": {"a": 10.86, "b": 13.65, "gamma": 113.4}}}, "values": {"surface_energy_J_per_m2": null, "ionisation_energy_eV": null, "electron_affinity_eV": null}, "ground_state": {"method": "r²SCAN", "program": "dft", "energy_above_hull_meV_per_atom": 0, "magnetic_order": "antiferromagnetic"}, "notes_on_the_results": {"notes": ["The slab, or the cell that it's set against, may not have kept the crystal's state of spins and orbitals, since the slab has under a quarter of that cell's gap. So its figures are unreliable, and none is given as a value.", "The remaining notes are on the crystal's structure and ground state.", "Without a U, the gap in r²SCAN of a compound with moments on an open d shell can be several times too narrow.", "The ground state leaves out spin–orbit coupling, which is strong on Ru, and can change or remove the moments, and with them the order and any gap."], "on_the_method": {"known_error": "None applies, since it gives no value."}}, "run_times": {"this_property": ["The learned potential PET-OMat, first guess at the structure, which DFT may not use (28 atoms): 10 s on 4 vCPUs (AMD EPYC).", "The learned potential PET-OMat, screening and relaxations of candidate slabs, 6 runs: from 9 s (at most 96 atoms) to 5.5 min (at most 200 atoms, 7 faces) on 16 vCPUs, summing to 12 min.", "r²SCAN relaxation in a fixed cell, 7 runs (spin-polarised, cell with vacuum): from 29 s (56 atoms, 9 k-points, 4 steps) to 7.4 min (252 atoms, 3 k-points, 7 steps) on 16 vCPUs (AMD EPYC), summing to 25 min.", "r²SCAN single point, 13 runs (spin-polarised): from 10 s (28 atoms, 36 k-points) to 11 min (252 atoms, 8 k-points, cell with vacuum) on 16 vCPUs (AMD EPYC), summing to 31 min.", "r²SCAN single point with band energies, 2 runs (spin-polarised, cell with vacuum): 79 s (84 atoms, 9 k-points, bands at 13 k-points) and 19 min (252 atoms, 8 k-points, bands at 11 k-points) on 16 vCPUs (AMD EPYC).", "r²SCAN single point with band energies (28 atoms, 18 k-points, bands at 1 k-point, spin-polarised): 18 s on 4 vCPUs (Intel Xeon).", "HSE06 single point with band energies (28 atoms, 18 k-points, bands at 4 k-points, spin-polarised): 46 s on 16 vCPUs (AMD EPYC).", "HSE06 single point, 2 runs (4 k-points, spin-polarised, cell with vacuum): 1.9 min (56 atoms) and 13 min (112 atoms) on 16 vCPUs (AMD EPYC).", "HSE06 single point (168 atoms, 3 k-points, spin-polarised, cell with vacuum): 13 min on 32 vCPUs (Intel Xeon).", "Together these used 35 vCPU-hours.", "These runs were for 3 cuts of its faces together."]}}